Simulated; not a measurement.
{"formula": "Cu3Mo2O9", "space_group": "Pnma", "property": "magnetic ordering temperature, exchange couplings and magnons", "method": {"name": "r²SCAN+U (U = 3 eV on Cu and 2.7 eV on Mo) fit to collinear orders' energies, with a classical Monte Carlo", "program": "The DFT code and UppASD 6.0.2", "known_error": "Our tests had too few crystals with such spins to give its error."}, "notes": ["These values belong to the calculated collinear order, which may well not be the real one, and another order would have others.", "The couplings are from the energies of collinear orders, with the relaxed crystal held. 23 runs were made, in cells of up to 112 atoms. The k-meshes have 8 to 18 points.", "Without a U, this fit gave KCuF₃ five times its measured temperature, so with spins on Cu its temperatures may be far too high.", "The Curie–Weiss temperature is much rougher than an ordering temperature, and can have the wrong sign where couplings compete.", "A coupling's neighbours are the number of such pairs that an atom of its first site has, on average.", "With the same couplings, quantum spins S would have mean-field and Curie–Weiss temperatures (S + 1)/S times as large as these classical ones.", "With a U the couplings and magnons may still be too strong. Classical spins order too low, which can hide that in the temperature.", "An element's sites are numbered as they come in the structure.", "The remaining notes are on the crystal's structure and ground state.", "In our tests on ten oxides and oxychlorides of divalent Cu, the gap in r²SCAN with a U missed measured ones by 0.4 eV on average, and was from 1.0 too narrow to 0.4 too wide.", "r²SCAN+U can choose the wrong magnetic order, or give one to a crystal that really has none."], "values": {"neel_temperature_K": null, "mean_field_temperature_K": null, "curie_weiss_temperature_K": -23, "model_keeps_the_order": null, "magnon_bandwidth_meV": null, "mean_spins_with_what_they_induce_μB": {"Cu1": 1.0, "Cu2": 1.0, "Cu3": 1.0}, "chief_couplings": [{"pair": "Cu1–Cu2", "distance_Å": 2.9, "neighbours": 2, "spins": "half opposed", "J_meV": 3.0}, {"pair": "Cu1–Cu2", "distance_Å": 5.66, "neighbours": 2, "spins": "half opposed", "J_meV": 0.25}, {"pair": "Cu1–Cu3", "distance_Å": 3.04, "neighbours": 2, "spins": "half opposed", "J_meV": 1.1}, {"pair": "Cu1–Cu3", "distance_Å": 5.73, "neighbours": 2, "spins": "half opposed", "J_meV": 0.23}, {"pair": "Cu1–Cu3", "distance_Å": 5.77, "neighbours": 2, "spins": "half opposed", "J_meV": 0.16}, {"pair": "Cu2–Cu3", "distance_Å": 3.15, "neighbours": 1, "spins": "parallel", "J_meV": 1.1}, {"pair": "Cu2–Cu3", "distance_Å": 5.52, "neighbours": 2, "spins": "opposed", "J_meV": 0.18}, {"pair": "Cu2–Cu3", "distance_Å": 5.55, "neighbours": 2, "spins": "parallel", "J_meV": 0.27}, {"pair": "Cu1–Cu1", "distance_Å": 3.43, "neighbours": 2, "spins": "opposed", "J_meV": -18.4}, {"pair": "Cu2–Cu2", "distance_Å": 5.81, "neighbours": 2, "spins": "opposed", "J_meV": -1.1}, {"pair": "Cu3–Cu3", "distance_Å": 6.08, "neighbours": 2, "spins": "opposed", "J_meV": -0.8}]}, "structure": {"cell": {"a": 7.74, "b": 6.869, "c": 14.609}, "sites": [["Cu", "4a", 0, 0, 0], ["Cu", "4c", 0.1582, 0.25, 0.1366], ["Cu", "4c", 0.2992, 0.25, 0.9342], ["Mo", "4c", 0.1434, 0.25, 0.3834], ["Mo", "4c", 0.2457, 0.25, 0.6616], ["O", "4c", 0.0406, 0.25, 0.6078], ["O", "4c", 0.0911, 0.25, 0.0095], ["O", "4c", 0.1857, 0.25, 0.2653], ["O", "4c", 0.2158, 0.25, 0.778], ["O", "4c", 0.4226, 0.25, 0.0972], ["O", "8d", 0.1315, 0.5384, 0.1278], ["O", "8d", 0.2365, 0.037, 0.4334]], "relaxed_in": "r²SCAN+U (U = 3 eV on Cu and 2.7 eV on Mo)", "starting_structure": "a measured one from the Crystallography Open Database"}, "measured": ["The measured magnetic order is antiferromagnetic, with the spins in chains nearly disordered, at 1.6 K, by neutron diffraction, on a powder (Hase et al., arXiv:1506.08513, 2015).", "The measured Néel temperature is 7.9 K, by heat capacity and magnetometry, on a single crystal (Hamasaki et al., arXiv:0803.2787, 2008).", "A real order can be non-collinear, or repeat over a longer distance than any of the few arrangements that are calculated."], "ground_state": {"method": "r²SCAN+U", "program": "dft", "energy_above_hull_meV_per_atom": 9, "magnetic_order": "antiferromagnetic"}, "notes_on_the_results": {"notes": ["They are fitted to E = −Σ J e·e over pairs of unit vectors, so a positive J favours parallel spins. There are 16 couplings, out to 6.6 Å, which take in those of longer bonds. Of the couplings, 5 are too small to tell from none, and taken as none. The fit misses the energies by 0.11 meV per spin, where those energies span 17 meV per spin.", "All of one atom's couplings add up to: Cu1 +36.8, Cu2 +3.49, Cu3 +2.91 meV. In such a sum each counts as positive where it favours this order. In the model, parallel spins lie 10 meV per spin above this order, with the structure held.", "Cooled in UppASD, the model ends in a spiral or canted state, 0.15 meV per spin below this order. That gain is 2.0% of the cooled state's energy. In that state the Cu1–Cu2 pairs at 2.90 Å that are opposed in this order have a mean cosine of +0.07, and the Cu1–Cu2 pairs at 2.90 Å that are parallel in this order have a mean cosine of +0.07. The gain is under twice what the fit misses its own energies by, so it doesn't show which state is really lower.", "In a classical Monte Carlo (UppASD) it is disordered even at a twenty-fifth of the 142 K of mean field, so no ordering temperature or magnons are given. Its couplings of over a twentieth of the strongest join the spins only into chains."]}, "run_times": {"this_property": ["r²SCAN+U single point, 23 runs (spin-polarised): from 32 s (56 atoms, 18 k-points) to 2.8 min (112 atoms, 8 k-points) on 16 vCPUs (AMD EPYC), summing to 32 min.", "UppASD, classical Heisenberg Monte Carlo temperature scan with the model's ground state (12 spins and 72 couplings per cell, supercells of some thousands of spins): 19 s on 16 vCPUs (AMD EPYC).", "Together these used 8.7 vCPU-hours."]}}